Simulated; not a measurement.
{"formula": "Cu2Mo3Se4", "space_group": "P-1", "property": "band gap", "method": {"name": "HSE06, without phonons or spin–orbit coupling", "program": "dft", "known_error": "In our tests HSE06 closed several narrow gaps, of up to 0.3 eV, and an optical one of 0.75 eV. A zero can also be false where the real crystal has a lower symmetry."}, "notes": ["The calculation keeps the crystal's symmetry, so it could miss a gap that needs orbitals or charges to order, or atoms to pair."], "caution": "The crystal's structure or ground state is in some doubt; see the notes after the results.", "structure": {"cell": {"a": 6.889, "b": 6.913, "c": 7.975, "alpha": 74.23, "beta": 75.21, "gamma": 85.88}, "sites": [["Cu", "2i", 0.1336, 0.2322, 0.4192], ["Cu", "2i", 0.2315, 0.8656, 0.4823], ["Mo", "2i", -0.0002, 0.0007, 0.7652], ["Mo", "2i", 0.0761, 0.7251, 0.0441], ["Mo", "2i", 0.2732, 0.0747, 0.9202], ["Se", "2i", 0.1904, 0.3491, 0.6546], ["Se", "2i", 0.2045, 0.338, 0.1024], ["Se", "2i", 0.34, 0.7939, 0.1997], ["Se", "2i", 0.3465, 0.8058, 0.7453]], "relaxed_in": "r²SCAN", "starting_structure": "a measured one from the Crystallography Open Database"}, "values": {"band_gap_eV": 0.0}, "ground_state": {"method": "r²SCAN", "program": "dft", "energy_above_hull_meV_per_atom": 36, "band_gap_eV": 0.0, "magnetic_order": "none"}, "notes_on_the_results": {"notes": ["The remaining notes are on the crystal's structure and ground state.", "The crystal's relaxation moved far from the starting structure.", "Its volume ends 7% larger than in the measured structure from which it began, which is beyond the usual error."]}, "run_times": {"this_property": ["HSE06 single point with band energies (18 atoms, 48 k-points, bands at 15 k-points): 6.4 min on 32 vCPUs (AMD EPYC).", "HSE06 single point (18 atoms, 48 k-points): 4.2 min on 32 vCPUs (AMD EPYC).", "Together these used 5.6 vCPU-hours."]}}